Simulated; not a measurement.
{"reaction": "AlH3(NHMe2) → AlH3 + HNMe2", "what": "Loss of NHMe2 from (dimethylamine)trihydridoaluminium as a neutral molecule, in the gas", "ligands": {"NHMe2": "dimethylamine"}, "about": "Each species is calculated as one uncharged molecule in vacuum, in its lowest form found, whatever its form in a real solid, liquid or vapour. Molecules are chosen to fill series, and some have never been made.", "series": ["Loss of NHMe2 from MH3(NHMe2) as a neutral molecule, in the gas", "Loss of L from AlH3L as a neutral molecule, in the gas", "Loss of NHMe2 from Al(NHMe2)Z3 as a neutral molecule, in the gas"], "method": {"program": "The DFT code, in Gaussian basis sets, with all electrons and scalar relativity (X2C).", "structures": "Shapes, conformers and spins were searched with the learned potential OrbMol-v2. The lowest few of each spin were then relaxed in PBE0-D3(BJ), which also gave the harmonic vibrations. That used x2c-TZVPPall on C and H, and the energies' basis on other atoms.", "energies": "Single points on those structures, each with a search for lower electronic states, in x2c-TZVPPall (quadruple zeta from K on) with added diffuse functions, and with no counterpoise correction. Open shells are unrestricted, and so is a singlet where that lowers it. Each species has the spin that is lowest in ωB97M-V, which is the main method. ωB97M(2) is a double hybrid.", "CCSD(T)": "On restricted Hartree–Fock orbitals, in x2c-TZVPPall, plus MP2's change on going to x2c-QZVPPall with added diffuse functions. Hf to Hg instead have cc-pwCVTZ-PP and cc-pwCVQZ-PP, with core potentials. The valence is correlated, with any shells just under it, and the rest is frozen. It isn't extrapolated to a complete basis.", "thermal_terms": "An ideal gas at 1 bar, of rigid rotors with PBE0-D3(BJ)'s unscaled harmonic vibrations. The entropy of modes under about 100 cm⁻¹ is damped by Grimme's formula. Only one conformer counts, so entropies and free energies of floppy molecules are rough. All the methods share these terms, and the spin–orbit shift.", "charges_and_bond_orders": "Intrinsic charges and spin populations come from the DFT code's own form of intrinsic atomic orbitals, and bond orders are Wiberg–Mayer indices in similar orbitals.", "spin_orbit_coupling": "Only degenerate radicals' first-order lowering is counted, from their PBE0 orbitals, or for a free atom from the DFT code's built-in PBE atom."}, "check_against_measurements": "On 25 measured binding enthalpies of neutral ligands (mostly CO on transition metals, and amines and ethers on group 13), ωB97M-V is off by a mean of 13 kJ/mol (12%), and misses the marks that were set beforehand. Its changes between like molecules are 52% off, and 23 of the 27 clear ones have the right sign. The other methods' mean errors are PBE0-D3(BJ) 14% (a miss), r²SCAN-D4 17% (a miss), ωB97M(2) 27% (a miss), CCSD(T) 9.9% on 18. CCSD(T)'s leaves out 2 cases with a free Cu atom or opposed spins, withheld by a rule made after this check showed that such values can be far off.", "check_of_the_search": "Of 139 random reactions that were searched again, with 2.5 times the effort and other random starts, 0 of 263 species and 2 of 32 saddles came out over 4 kJ/mol lower. The largest fall in a barrier was 41 kJ/mol (13%). The reaction enthalpies moved by a mean of 0.1 kJ/mol (0.04%). That leaves out 1 whose repeat hadn't ended.", "products_less_reactants": {"enthalpy_at_298_K_kJ_per_mol": {"ωB97M-V": 134.3, "PBE0-D3(BJ)": 136.6, "r²SCAN-D4": 139.4, "ωB97M(2)": 135.1, "CCSD(T)": 136.2}, "agreement": "The 5 values agree on its sign. They span 5 kJ/mol, or 4% of ωB97M-V's.", "its_parts_kJ_per_mol": {"ωB97M-V electronic energy": 144.6, "spin–orbit shift": 0.0, "PBE0-D3(BJ) zero-point energy": -13.7, "heating to 298 K": 3.4}, "PBE0-D3(BJ)_entropy_at_298_K_J_per_mol_K": 145, "ωB97M-V_Gibbs_energy_at_1_bar_kJ_per_mol": {"298 K": 91, "500 K": 62, "700 K": 33}, "D3(BJ)_dispersion's_part_of_PBE0's_value_kJ_per_mol": 10.0}, "the_broken_bond_in_PBE0-D3(BJ)": {"ligand": "NHMe2", "distances_Å": {"Al–N": 2.043}, "bond_order": 0.42, "relaxed_force_constant_N_per_m": 122, "ligand's_intrinsic_charge_e": 0.26, "ligand's_Bader_charge_e": 0.01, "electronic_energy_to_part_the_unrelaxed_fragments_kJ_per_mol": 167, "their_relaxation_afterwards_kJ_per_mol": {"the rest": -17, "the ligand": -3}}, "ceilings_on_the_rate": {"method": "A rough ceiling, as no path was searched: the equilibrium constant, times the rate at which the two products would rejoin if every collision of hard spheres 5 Å across did so, and at most kT/h. A barrier to rejoining, a change of spin or the need to line up makes the real rate lower, perhaps by powers of ten. It's the forward rate alone, in the high-pressure limit, so a small molecule at a reactor's pressure can be far slower, and a surface far faster. The rates aren't checked against measurements, and an error of 10 kJ/mol changes one 8-fold at 300 °C. The methods share their entropies, whose error can be tenfold too, and isn't in the spread.", "200 °C": {"log10_of_the_rate_per_s": {"ωB97M-V": 2.7, "PBE0-D3(BJ)": 2.5, "r²SCAN-D4": 2.2, "ωB97M(2)": 2.6, "CCSD(T)": 2.5}, "spread_across_methods_in_powers_of_ten": 0.6, "in_ωB97M-V": {"set_by": "the products' parting", "ΔH_kJ_per_mol": 133, "log10_of_the_prefactor_of_exp(−ΔH/RT)_per_s": 17.4}}, "300 °C": {"log10_of_the_rate_per_s": {"ωB97M-V": 5.3, "PBE0-D3(BJ)": 5.0, "r²SCAN-D4": 4.8, "ωB97M(2)": 5.2, "CCSD(T)": 5.1}, "spread_across_methods_in_powers_of_ten": 0.5, "in_ωB97M-V": {"set_by": "the products' parting", "ΔH_kJ_per_mol": 132, "log10_of_the_prefactor_of_exp(−ΔH/RT)_per_s": 17.3}}, "400 °C": {"log10_of_the_rate_per_s": {"ωB97M-V": 7.0, "PBE0-D3(BJ)": 6.8, "r²SCAN-D4": 6.6, "ωB97M(2)": 6.9, "CCSD(T)": 6.9}, "spread_across_methods_in_powers_of_ten": 0.4, "in_ωB97M-V": {"set_by": "the products' parting", "ΔH_kJ_per_mol": 130, "log10_of_the_prefactor_of_exp(−ΔH/RT)_per_s": 17.1}}}, "species": [{"species": "AlH3(NHMe2)", "name": "(dimethylamine)trihydridoaluminium", "formula": "C2H10AlN", "spin": "singlet", "starts_relaxed": {"by the learned potential": 32, "by DFT, until clearly higher": 1}, "in_PBE0-D3(BJ)": {"bonds_to_the_centre": [{"ligand": "H", "count": 3, "distances_Å": {"Al–H": 1.605}, "bond_order": 0.91, "relaxed_force_constant_N_per_m": 190, "ligand's_intrinsic_charge_e": -0.26}, {"ligand": "NHMe2", "count": 1, "distances_Å": {"Al–N": 2.043}, "bond_order": 0.42, "relaxed_force_constant_N_per_m": 122, "ligand's_intrinsic_charge_e": 0.26}], "angles_degrees": {"H–Al–H": [117], "H–Al–N": [99, 100]}, "centre's_charge_e": {"intrinsic": 0.52, "Bader": 2.27}, "dipole_moment_D": 5.3, "highest_filled_level_eV": -7.36, "orbital_gap_eV": 6.79, "zero_point_energy_kJ_per_mol": 304.9, "entropy_at_298_K_J_per_mol_K": 334, "strongest_harmonic_infrared_bands_[cm⁻¹,km/mol]": [[756, 572], [766, 294], [1015, 53], [1827, 647], [3047, 63]], "atoms_Å": "Al 0.000 0.000 0.000; H 0.309 -0.339 -1.538; H -0.396 -1.224 0.958; H -0.661 1.425 0.323; C 2.501 1.491 -0.061; N 1.912 0.343 0.636; C 2.737 -0.863 0.502; H 1.878 2.369 0.101; H 3.519 1.690 0.285; H 2.521 1.274 -1.129; H 1.831 0.571 1.622; H 2.282 -1.674 1.068; H 3.757 -0.691 0.854; H 2.764 -1.148 -0.549"}}, {"species": "AlH3", "name": "aluminium trihydride", "formula": "H3Al", "spin": "singlet", "starts_relaxed": {"by the learned potential": 16, "by DFT, until clearly higher": 3}, "in_PBE0-D3(BJ)": {"bonds_to_the_centre": [{"ligand": "H", "count": 3, "distances_Å": {"Al–H": 1.584}, "bond_order": 0.93, "relaxed_force_constant_N_per_m": 212, "ligand's_intrinsic_charge_e": -0.23}], "angles_degrees": {"H–Al–H": [120]}, "centre's_charge_e": {"intrinsic": 0.7, "Bader": 2.22}, "dipole_moment_D": 0.0, "highest_filled_level_eV": -8.57, "orbital_gap_eV": 6.8, "zero_point_energy_kJ_per_mol": 48.1, "entropy_at_298_K_J_per_mol_K": 208, "strongest_harmonic_infrared_bands_[cm⁻¹,km/mol]": [[702, 324], [785, 414], [1927, 516]], "atoms_Å": "Al 0.000 0.000 0.000; H 0.311 0.949 -1.230; H 1.128 -0.303 1.071; H -1.438 -0.645 0.160"}}, {"species": "HNMe2", "name": "dimethylamine", "formula": "C2H7N", "smiles": "CNC", "spin": "singlet"}], "run_times": ["search over shapes, conformers and spins, with the learned potential OrbMol-v2, 3 runs (4 to 14 atoms): 11 to 70 s each on 4 vCPUs (AMD EPYC, Intel Xeon).", "PBE0-D3(BJ) relaxations and vibrations, in the DFT code, 3 runs (4 to 14 atoms): 17 to 82 s each on 4 vCPUs (AMD EPYC).", "single points in four functionals, with PBE0's charges and bond orders, in the DFT code, 3 runs (4 to 14 atoms): 12 to 63 s each on 4 vCPUs (AMD EPYC).", "CCSD(T) in a triple-zeta basis, and MP2 in a quadruple-zeta one, in the DFT code (14 atoms): 36 s on 16 vCPUs (AMD EPYC).", "CCSD(T) in a triple-zeta basis, and MP2 in a quadruple-zeta one, in the DFT code (4 atoms): 5 s on 4 vCPUs (AMD EPYC).", "CCSD(T) in a triple-zeta basis, and MP2 in a quadruple-zeta one, in the DFT code (10 atoms): 11 s on 8 vCPUs (AMD EPYC).", "PBE0-D3(BJ) single points of the two unrelaxed fragments, in the DFT code (4 atoms): 7 s on 4 vCPUs (AMD EPYC)."]}